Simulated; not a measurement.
{"series": "CH3C(O)2CHC(CH3)O* → acac* + O* (acac is acetylacetonate, C5H7O2), on the clean faces of conductors", "what_changes": "the face", "about": "These values are gathered from the members' own records, and the series may have further members that aren't given here. A pair of members is compared in the methods that have both. The methods disagree on it if two put it in opposite orders, each by more than any stated margin, and it's otherwise too close to tell if one is within that margin. Signs are counted likewise. A percentage is null where the mean size is within the margin. Agreement between methods doesn't show that they're right.", "quantities": [{"quantity": "the reaction's energy, in eV", "methods_and_checks": ["Plane-wave PAW DFT. rev-vdW-DF2 made the structures and vibrations, from starts that learned potentials proposed, and r²SCAN+rVV10, optB88-vdW and RPBE are single points on those structures. optB88-vdW is close kin to rev-vdW-DF2, so their agreement shows little, and RPBE has no dispersion, so it binds large fragments too weakly. A star marks what is adsorbed. Each fragment is alone in its cell on a clean face, where a film that grows is crowded and rough. Energies are electronic, with no zero-point energy unless they say so. Against 9 binding energies of H, O and small molecules on Ru, Rh and Ir, derived from measurements, the mean absolute error was 0.33 eV (29% of the mean size) in rev-vdW-DF2, 0.49 (43%) in r²SCAN+rVV10, 0.33 (29%) in optB88-vdW and 0.29 (25%) in RPBE. In rev-vdW-DF2, all of them were too strong. RPBE's error is mostly that of NH₃ and two alkanes, which it binds too weakly or not at all. In rev-vdW-DF2, 7 differences between them of over 0.2 eV (0.61 on average) were 25% off, and 100% had the right sign. So rev-vdW-DF2 missed our pass mark (0.2 eV and 25%, with differences under 50% off and 85% right in sign). Trends between faces are barely tested. No measured case had a halogen, a precursor or a large ligand, or was on Mo or a compound."], "members": [{"member": "Co(0001)", "rev-vdW-DF2": -0.85, "r²SCAN+rVV10": -0.34, "optB88-vdW": -0.86, "RPBE": -0.77}, {"member": "Cu(111)", "rev-vdW-DF2": -0.29, "r²SCAN+rVV10": -0.26, "optB88-vdW": -0.33, "RPBE": -0.62}, {"member": "Ir(100)", "rev-vdW-DF2": -0.33, "r²SCAN+rVV10": -0.3, "optB88-vdW": -0.34, "RPBE": -0.52}, {"member": "Ir(111)", "rev-vdW-DF2": -0.17, "r²SCAN+rVV10": -0.15, "optB88-vdW": -0.14, "RPBE": -0.05}, {"member": "Ir(211)", "rev-vdW-DF2": -1.18, "r²SCAN+rVV10": -1.24, "optB88-vdW": -1.19, "RPBE": -1.4}, {"member": "Mo(110)", "rev-vdW-DF2": -1.33, "r²SCAN+rVV10": -1.3, "optB88-vdW": -1.38, "RPBE": -1.43}, {"member": "Mo(111)", "rev-vdW-DF2": -0.74, "r²SCAN+rVV10": -0.72, "optB88-vdW": -0.72, "RPBE": -0.61}, {"member": "Mo(321)", "rev-vdW-DF2": -1.3, "r²SCAN+rVV10": -1.37, "optB88-vdW": -1.16, "RPBE": -1.05}, {"member": "Ni(111)", "rev-vdW-DF2": -1.05, "r²SCAN+rVV10": -0.8, "optB88-vdW": -1.03, "RPBE": -0.97}, {"member": "Pt(111)", "rev-vdW-DF2": -0.24, "r²SCAN+rVV10": -0.34, "optB88-vdW": -0.21, "RPBE": -0.07}, {"member": "Rh(100)", "rev-vdW-DF2": -0.57, "r²SCAN+rVV10": -0.58, "optB88-vdW": -0.56, "RPBE": -0.61}, {"member": "Rh(111)", "rev-vdW-DF2": -0.9, "r²SCAN+rVV10": -0.98, "optB88-vdW": -0.87, "RPBE": -0.7}, {"member": "Rh(211)", "rev-vdW-DF2": -0.82, "r²SCAN+rVV10": -0.63, "optB88-vdW": -0.9, "RPBE": -1.57}, {"member": "Ru(0001)", "rev-vdW-DF2": -1.17, "r²SCAN+rVV10": -1.23, "optB88-vdW": -1.15, "RPBE": -0.95}, {"member": "Ru(10-11)", "rev-vdW-DF2": -1.02, "r²SCAN+rVV10": -1.06, "optB88-vdW": -0.92, "RPBE": -0.9}, {"member": "Ru(10-15)", "rev-vdW-DF2": -0.9, "r²SCAN+rVV10": -0.82, "optB88-vdW": -0.97, "RPBE": -1.57}], "agreement": {"margin": 0.05, "all methods but RPBE": {"on_each_member's_sign": {"agree": 16, "disagree": 0}, "on_each_pair's_order": {"agree": 96, "disagree": 8, "too_close_to_tell": 16}}, "all methods": {"on_each_member's_sign": {"agree": 15, "disagree": 0, "too_close_to_tell": 1}, "on_each_pair's_order": {"agree": 79, "disagree": 23, "too_close_to_tell": 18}}, "r²SCAN+rVV10 against rev-vdW-DF2": {"on_each_member's_sign": {"agree": 16, "disagree": 0}, "on_each_pair's_order": {"agree": 102, "disagree": 4, "too_close_to_tell": 14}, "mean_difference": 0.0462, "mean_absolute_difference_as_percent_of_the_mean_size": 12.3, "mean_absolute_difference_in_changes_between_members_as_percent_of_their_mean_size": 34.8}, "optB88-vdW against rev-vdW-DF2": {"on_each_member's_sign": {"agree": 16, "disagree": 0}, "on_each_pair's_order": {"agree": 105, "disagree": 0, "too_close_to_tell": 15}, "mean_difference": 0.00813, "mean_absolute_difference_as_percent_of_the_mean_size": 5.2, "mean_absolute_difference_in_changes_between_members_as_percent_of_their_mean_size": 14.1}, "RPBE against rev-vdW-DF2": {"on_each_member's_sign": {"agree": 15, "disagree": 0, "too_close_to_tell": 1}, "on_each_pair's_order": {"agree": 89, "disagree": 14, "too_close_to_tell": 17}, "mean_difference": -0.0581, "mean_absolute_difference_as_percent_of_the_mean_size": 28.5, "mean_absolute_difference_in_changes_between_members_as_percent_of_their_mean_size": 74.2}}}, {"quantity": "the barrier, as the rise from the reactants to the highest of them, the top and the products, in eV", "methods_and_checks": ["Plane-wave PAW DFT. rev-vdW-DF2 made the structures and vibrations, from starts that learned potentials proposed, and r²SCAN+rVV10, optB88-vdW and RPBE are single points on those structures. optB88-vdW is close kin to rev-vdW-DF2, so their agreement shows little, and RPBE has no dispersion, so it binds large fragments too weakly. A star marks what is adsorbed. Each fragment is alone in its cell on a clean face, where a film that grows is crowded and rough. Energies are electronic, with no zero-point energy unless they say so. Against 15 barriers of small molecules on Ru, Rh, Ir and NiAl, derived from measurements (three are those of functionals that match molecular beams, one of them RPBE), the mean absolute error was 0.41 eV (46% of the mean size) in rev-vdW-DF2, 0.50 (55%) in r²SCAN+rVV10, 0.35 (39%) in optB88-vdW and 0.16 (18%) in RPBE. On average rev-vdW-DF2 put the 7 from the gas 0.56 eV (77%) too low, the 5 splittings on the surface 0.29 eV (31%) too low and the 3 recombinations 0.28 eV (22%) too high. In rev-vdW-DF2, 29 differences between them of over 0.2 eV (0.87 on average) were 58% off, and 86% had the right sign. So rev-vdW-DF2 missed our pass mark (0.2 eV and 25%, with differences under 50% off and 85% right in sign). RPBE met it. Trends between faces are barely tested. No measured case had a halogen, a precursor or a large ligand, or was on Mo or a silicide."]}]}